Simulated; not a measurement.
{"formula": "TlCrWO6", "space_group": "P312", "property": "relaxed structure and formation energy", "method": {"name": "r²SCAN+U (U = 1 eV on Cr and 3 eV on W)", "program": "dft", "known_error": "On oxides and halides with a U in our tests, it missed measured formation enthalpies by 0.03 eV per atom and volumes by 1% on average. Its competing phases and elements may have used any of our builds. Put on one zero, their energies agreed within 0.13 meV per atom in nine of ten, but about one magnetic run in fifty ended in another state."}, "notes": ["A learned potential took the relaxation's first steps, and DFT finished it. No distortion of lower symmetry was looked for, except any that an order of spins or orbitals brings, so the crystal may be unstable against one.", "The values with spin–orbit coupling rest on a further run, with no atom moved and the spins started along c. All the others leave it out.", "The hull is built from a list of measured and predicted phases of these elements, in the same method. Most of those were relaxed by a learned potential and then loosely by DFT, which in a few left the potential's cell as it was.", "The energies of the metals with a U, and of O₂, F₂ and Cl₂, each have a shift that is fitted to measured formation enthalpies.", "The formation energy is relative to hcp Tl, Cr's fitted energy, W's fitted energy and O₂'s fitted energy.", "Our list of phases has no other structure of this formula, so none was compared.", "Its gap is called direct or indirect in the zone of the magnetic cell, which is twice as large as the crystal's primitive cell and folds its bands.", "The formation energy isn't corrected for spin–orbit coupling.", "In our tests on oxides, the gap in r²SCAN with a U missed measured ones by 0.5 eV on average, and was about as often too wide as too narrow.", "r²SCAN+U can choose the wrong magnetic order, or give one to a crystal that really has none."], "values": {"formation_energy_eV_per_atom": -1.871, "energy_above_hull_meV_per_atom": 31, "band_gap_eV": 1.14, "gap_is_direct": false, "least_direct_gap_eV": 1.19, "density_g_per_cm3": 8.29, "volume_Å3_per_atom": 11.94, "magnetic_order": "antiferromagnetic", "kind_of_order_is_decided_in_this_method": true, "net_moment_μB_per_formula_unit": 0.0, "band_gap_with_spin_orbit_eV": 1.07, "dimensions_of_bonding": 3, "is_polar": false, "nearest_neighbours_Å": {"W–O": 1.92, "Cr–O": 1.98, "Tl–O": 2.27}, "neighbours": {"Tl": "6 O at 2.27 Å [TlO₆ octahedron]", "Cr": "6 O at 1.98 Å [CrO₆ octahedron, angles 80 to 94°]", "W": "6 O at 1.92 Å [WO₆ octahedron, angles 83 to 93°]", "O": "1 W at 1.92 Å, 1 Cr at 1.98 Å (W–O–Cr 99°) and 1 Tl at 2.27 Å"}, "shortest_distances_of_other_pairs_Å": {"Cr–W": 2.96, "Tl–Cr": 3.79, "Tl–W": 3.79}, "lowest_mixture_of_other_formulas": [{"formula": "Tl2W4O13", "space_group": "P1", "share_of_atoms": 0.512, "formation_energy_eV_per_atom": -2.048, "structure_is_by_analogy": true}, {"formula": "TlCr3O8", "space_group": "C2/m", "share_of_atoms": 0.364, "formation_energy_eV_per_atom": -1.77, "structure_is_from": "the Materials Project"}, {"formula": "Tl2CrO4", "space_group": "C2/m", "share_of_atoms": 0.094, "formation_energy_eV_per_atom": -1.48, "structure_is_from": "the Materials Project"}, {"formula": "Cr2WO6", "space_group": "P4_2/mnm", "share_of_atoms": 0.03, "formation_energy_eV_per_atom": -2.315, "structure_is_from": "the Materials Project"}], "energy_above_that_mixture_meV_per_atom": 31}, "structure": {"cell": {"a": 5.12, "c": 4.734}, "sites": [["Tl", "1a", 0, 0, 0], ["Cr", "1d", "1/3", "2/3", 0.5], ["W", "1f", "2/3", "1/3", 0.5], ["O", "6l", 0.3668, 0.0088, 0.7228]], "relaxed_in": "r²SCAN+U (U = 1 eV on Cr and 3 eV on W)", "before_relaxation": {"source": "a calculated one from the Alexandria database", "space_group": "P312", "cell": {"a": 5.217, "c": 4.801}, "sites": [["Tl", "1a", 0, 0, 0], ["Cr", "1d", "1/3", "2/3", 0.5], ["W", "1f", "2/3", "1/3", 0.5], ["O", "6l", 0.3664, 0.0092, 0.723]]}}, "notes_on_the_results": {"notes": ["Through its 6 O, Tl shares corners with 6 Cr and 6 W. Through its 6 O, Cr shares edges with 3 W, and corners with 6 Tl. Through its 6 O, W shares edges with 3 Cr, and corners with 6 Tl.", "Occupations of the d shells' natural orbitals, out of 1 for each spin, with U = 1 eV on Cr and 3 eV on W: Cr, majority 0.97 × 3, 0.31 × 2 and minority 0.24 × 2, 0.09 × 3; W, majority 0.40 × 2, 0.33 × 3 and minority 0.40 × 2, 0.32 × 3."]}, "run_times": {"relaxation_and_ground_state": ["The learned potential PET-OMat, first guess at the structure, which DFT may not use (9 atoms): 9 s on 4 vCPUs (Intel Xeon).", "r²SCAN+U single point, 9 runs: from 6 s (9 atoms, 80 k-points, light settings) to 32 s (9 atoms, 8×8×8 k-mesh, spin-polarised) on 4 vCPUs (Intel Xeon), summing to 2.5 min.", "r²SCAN+U single point, 3 runs (spin-polarised): from 14 s (18 atoms, 256 k-points) to 35 s (36 atoms, 32 k-points, light settings) on 16 vCPUs (Intel Xeon), summing to 67 s.", "r²SCAN+U relaxation (9 atoms, 96 k-points, spin-polarised, 6 steps): 33 s on 4 vCPUs (Intel Xeon).", "r²SCAN+U single point with band energies, 3 runs (18 atoms, 256 k-points, spin-polarised): from 19 s (bands at 52 k-points) to 29 s (bands at 63 k-points) on 16 vCPUs (Intel Xeon), summing to 74 s.", "r²SCAN+U single point with band energies (18 atoms, 48 k-points, bands at 12 k-points, spin-polarised): 36 s on 4 vCPUs (Intel Xeon).", "r²SCAN+U+SOC single point with band energies (18 atoms, 48 k-points, bands at 12 k-points): 20 s on 16 vCPUs (Intel Xeon).", "Together these used 58 vCPU-minutes."]}}